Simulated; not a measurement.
{"formula": "C4H12CaO10", "space_group": "P-1", "property": "point defect", "of": {"defect": "C vacancy", "site": ["C", "2i", 0.0778, 0.369, 0.746]}, "method": {"name": "r²SCAN+rVV10 supercell at one k-point, searched from several starting structures in PBEsol, corrected for its size, and set against HSE06's band edges", "program": "VASP 6.6.1, with our DFT code for the band edges and the permittivity, and pydefect 0.10.1 for the correction"}, "notes": ["Charges from +2 to −2 were calculated, in a supercell of 108 atoms whose images lie 8.5 Å apart. There, at one mean-value k-point, away from Γ, VASP relaxed 15 defect structures with PBEsol, and then, with r²SCAN+rVV10, the best at each charge that the defect held. A relaxation stops, often at its first step in the second functional, once it is predicted to gain under 4 meV more in the first or 8 meV in the second, and that gain is counted. One that runs out of steps may have up to 50 meV left. The size correction (after Kumagai and Oba) uses a static permittivity of 4.1 to 4.8 by axis. Of three sites it is on the one that is lowest at a charge of 0, by 0.06 and 3.11 eV in PBEsol. Its other charges were started only there, and on another site its levels may differ. Of the four sites that C has, only three were calculated.", "Only the nearest neighbours are listed, so longer bonds may be left out.", "The remaining notes are on the crystal's structure and ground state.", "The gap in r²SCAN+rVV10 is typically 20 to 30% too narrow, by our tests."], "caution": "Some of these results are doubtful; see the notes after them.", "structure": {"cell": {"a": 6.097, "b": 8.205, "c": 10.229, "alpha": 94.67, "beta": 105.09, "gamma": 108.43}, "sites": [["Ca", "2i", 0.1491, 0.3026, 0.2263], ["H", "2i", 0.0217, 0.2542, 0.7937], ["H", "2i", 0.1827, 0.5112, 0.9313], ["H", "2i", 0.1804, 0.9419, 0.045], ["H", "2i", 0.2122, 0.8629, 0.6338], ["H", "2i", 0.2542, 0.7834, 0.0328], ["H", "2i", 0.2306, 0.0195, 0.4097], ["H", "2i", 0.2825, 1.008, 0.7668], ["H", "2i", 0.2636, 0.2613, 0.6283], ["H", "2i", 0.3315, 0.5265, 0.5684], ["H", "2i", 0.3881, 0.1937, 0.0352], ["H", "2i", 0.4726, 0.1715, 0.4435], ["H", "2i", 0.5122, 0.1589, 0.178], ["C", "2i", 0.0778, 0.369, 0.746], ["C", "2i", 0.1222, 0.6522, 0.3856], ["C", "2i", 0.3108, 0.3745, 0.7087], ["C", "2i", 0.488, 0.3566, 0.837], ["O", "2i", 0.1113, 0.8168, 0.004], ["O", "2i", 0.1185, 0.5232, 0.8348], ["O", "2i", 0.1834, 0.5222, 0.4091], ["O", "2i", 0.2168, 0.8818, 0.7303], ["O", "2i", 0.2129, 0.7997, 0.4636], ["O", "2i", 0.2978, 0.1417, 0.4013], ["O", "2i", 0.3272, 0.5137, 0.1003], ["O", "2i", 0.3541, 0.152, 0.1175], ["O", "2i", 0.416, 0.5319, 0.6668], ["O", "2i", 0.4336, 0.2099, 0.8752]], "relaxed_in": "r²SCAN+rVV10", "starting_structure": "a measured one from the Crystallography Open Database"}, "values": {"stable_charges": null, "transition_levels": null, "formation_energy_with_fermi_level_at_valence_band_top_eV": null, "formation_energy_with_fermi_level_in_mid_gap_eV": null}, "ground_state": {"method": "r²SCAN+rVV10", "program": "our DFT code", "energy_above_hull_meV_per_atom": 71, "magnetic_order": "none"}, "notes_on_the_results": {"notes": ["The band edges are HSE06's, by our DFT code, 6.1 eV apart. Aligned by the mean electrostatic potential, HSE06's valence-band top lies 0.76 eV below r²SCAN+rVV10's, and its conduction-band bottom 0.57 eV above r²SCAN+rVV10's, whose gap is 4.81 eV with the supercell's settings. Unless it is said below, a deep level stays put while those edges move, so its depth changes by that edge's shift.", "The defect's levels aren't settled, since at a charge of +2 and −1 a run didn't finish or didn't settle.", "The study goes on without counting those runs of the defect, so none of the numbers below is settled. The perfect crystal itself may gain by the distortion that one of the defect's states sets off. As the Fermi level rises through the gap, the defect's charge goes from +2 to 0, then −2. (+2/0) lies 1.63 eV above the valence-band top and 4.51 eV below the conduction-band bottom. It takes more than one electron at once (negative U), and there the charge +1 lies 2.14 eV higher. (0/−2) lies 4.76 eV above the valence-band top and 1.37 eV below the conduction-band bottom. It takes more than one electron at once, but there the charge −1 lies 0.09 eV higher, so near that a negative U isn't shown.", "At a charge of 0, one H atom nearby moves 1.4 Å, and then has 1 C at 1.10 Å, while one other H atom moves 1.1 Å towards the site, and 4 atoms have between them formed 1 C–H bond of 1.10 Å and 1 C–O bond of 1.42 Å. At a charge of +2, one H atom nearby moves 1.3 Å away from the site, and then has 1 O at 0.98 Å, while one other H atom moves 1.1 Å away from the site, and 6 atoms have between them formed 2 H–O bonds of 0.98 to 1.03 Å and 1 C–O bond of 1.44 Å. At a charge of −2, one H atom nearby moves 1.1 Å towards the site, and then has 1 O at 1.01 Å, while one other H atom moves 1.1 Å, and 4 atoms have between them formed 1 H–O bond of 1.01 Å and 1 C–H bond of 1.10 Å.", "Formation energy, not settled: 0.47 eV with the Fermi level in mid-gap (−2.79 eV at the valence-band top and −2.28 eV at the conduction-band bottom), with a chemical potential, counted from the element at 0 K, of 0.00 eV for C, in equilibrium with elemental C, solid CO₂ from the Materials Project, solid CaCO₃·6H₂O from the Materials Project and solid CaCO₃ from the Materials Project. By these energies the crystal can't form from H₂ and O₂ at 1000 K and 1 bar (−0.71 eV for H and −1.10 eV for O), so, of the growths that its competing phases allow, the one that needs the least of those gases is taken, whether or not it is the best. Where the energy is below zero, the defect would form until it had moved the Fermi level. These energies put the crystal 71 meV per atom above its competing phases of other formulas, so it is taken as level with them, which narrows the chemical potentials' range or fixes them.", "At a charge of −2 the defect can capture a hole from the valence-band top, which frees 4.68 eV. Its luminescence isn't settled, since its levels aren't, so these numbers are only for information. The atoms then move, by 2.2 amu^½ Å in mass-weighted distance, and give 1.04 eV to phonons, so the emission peaks at 3.63 eV. Of that relaxation, 0.29 eV is the correction for the cell's size, mostly for the ions' polarisation beyond it. The motion and its forces are only those within the cell. By the forces that set off that motion, the phonons' mean energy is 188 meV, and so the Huang–Rhys factor is 5.5. That makes the band 1.04 eV wide at half its height in the cold, and 1.04 eV at 300 K. The two states' parabolas cross 3.2 eV up, which is the classical barrier to capture without light. Any error in HSE06's gap passes into these energies. This capture is at the level (−1/−2), 4.68 eV above the valence-band top and 1.46 eV below the conduction-band bottom. That isn't among the levels above, since the state at a charge of −1 misses being stable by 0.09 eV where it comes nearest. In that state, with one unpaired electron and 71% of the atoms' spin on one C and one O, one H atom nearby moves 1.2 Å towards the site, and then has 1 O at 1.01 Å, while one other H atom moves 1.1 Å, and 4 atoms have between them formed 1 H–O bond of 1.01 Å and 1 C–H bond of 1.10 Å.", "At a charge of +2, −1 and −2 at least one starting structure didn't settle, or rearranged the whole cell, and is left out.", "The remaining notes are on the crystal's structure and ground state.", "Its volume ends 5% smaller than in the measured structure from which it began. The calculation leaves out thermal and zero-point expansion."], "on_the_method": {"known_error": "This sort of defect wasn't checked systematically, but donors' levels deeper than 0.1 eV were 0.4 eV from measured ones on average, and anion vacancies' 0.6 eV; formation energies were 0.5 eV off for Schottky and Frenkel pairs, nearly all in halides, and a like calculation of neutral oxygen vacancies was 0.8 eV off."}}, "run_times": {"this_property": ["Our DFT code, r²SCAN single point, 2 runs (54 atoms): 11 s (24 k-points) and 20 s (90 k-points) on 16 vCPUs (AMD EPYC).", "Our DFT code, r²SCAN single point with band energies, 3 runs (54 atoms, 24 k-points): from 12 s (bands at 15 k-points) to 31 s (bands at 114 k-points) on 16 vCPUs (AMD EPYC), summing to 57 s.", "Our DFT code, HSE06 single point with band energies (54 atoms, 12 k-points, bands at 2 k-points): 2.6 min on 16 vCPUs (AMD EPYC).", "Our DFT code, r²SCAN single point with band energies (54 atoms, 60 k-points, bands at 4 k-points): 13 s on 16 vCPUs (AMD EPYC).", "Our DFT code, r²SCAN DFPT Γ-point phonons, permittivity and Born charges with their ground state (54 atoms, 24 k-points, further k-points of its own for the field's response): 2.2 min on 16 vCPUs (AMD EPYC).", "pydefect, finite-size charge corrections, 19 runs: 2 to 4 s each on 4 vCPUs, summing to 45 s.", "Its runs, timed or not, include those on the perfect crystal, and any on an element, but not those behind its hull of competing phases."]}}